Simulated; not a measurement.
{"formula": "PbLa3VO8", "space_group": "Cmcm", "property": "elastic stiffness", "method": {"name": "r²SCAN, from the stresses under strains of about 1% with the atoms relaxed, at 0 K", "program": "dft", "known_error": "In our tests of r²SCAN on semiconductors and insulators without moments, the bulk modulus was typically 6% from the measured one (167 crystals), and the shear modulus 4%, mostly too high (57)."}, "notes": ["The constants are the independent ones, in Voigt's notation, with x along a and y in the plane of a and b.", "The first three moduli are a polycrystal's, as Hill's means of Reuss's and Voigt's bounds, and they give the sound speeds and the Debye temperature. The hydrostatic bulk modulus is a single crystal's, in the limit of zero pressure. The minimum conductivity is Cahill's estimate of what vibrations alone would carry in the same solid fully disordered, at high temperature, and isn't the crystal's.", "An elastically stable crystal can still have unstable vibrations.", "The values leave out spin–orbit coupling.", "The remaining notes are on the crystal's structure and ground state.", "In our tests on thirteen oxides of pentavalent V, the gap in r²SCAN was from 13% narrower than the measured one to 30% wider, and more often wider."], "values": {"bulk_modulus_GPa": 97.1, "shear_modulus_GPa": 36.1, "young_modulus_GPa": 96.4, "poisson_ratio": 0.33, "elastically_stable": true, "elastic_constants_GPa": {"C11": 189, "C12": 51.4, "C13": 76.8, "C22": 138, "C23": 63.7, "C33": 178, "C44": 15.8, "C55": 45.9, "C66": 33.6}, "density_g_per_cm3": 6.38, "hydrostatic_bulk_modulus_GPa": 95.6, "bulk_modulus_bounds_GPa": [95.6, 98.6], "shear_modulus_bounds_GPa": [32.4, 39.9], "universal_anisotropy_index": 1.2, "bulk_over_shear_modulus": 2.69, "young_moduli_along_x_y_z_GPa": [150, 111, 132], "linear_compressibilities_along_x_y_z_per_TPa": [2.89, 4.99, 2.59], "longitudinal_sound_speed_km_per_s": 4.77, "transverse_sound_speed_km_per_s": 2.38, "mean_sound_speed_km_per_s": 2.67, "debye_temperature_K": 315, "minimum_lattice_thermal_conductivity_W_per_m_K": 0.83}, "structure": {"cell": {"a": 5.879, "b": 17.956, "c": 7.913}, "sites": [["Pb", "4c", 0, 0.2103, 0.25], ["La", "4c", 0, 0.0067, 0.25], ["La", "8f", 0, 0.3954, 0.5115], ["V", "4c", 0, 0.8133, 0.25], ["O", "8e", 0.2577, 0, 0], ["O", "8f", 0, 0.2404, 0.5742], ["O", "8g", 0.234, 0.8727, 0.25], ["O", "8g", 0.2479, 0.118, 0.25]], "relaxed_in": "r²SCAN", "starting_structure": "a measured one from the Crystallography Open Database"}, "ground_state": {"method": "r²SCAN", "program": "dft", "energy_above_hull_meV_per_atom": 0, "magnetic_order": "none"}, "run_times": {"this_property": ["r²SCAN relaxation in a fixed cell for the elastic constants, 7 runs (26 atoms, 48 k-points): from 18 s (4 steps) to 43 s (6 steps) on 16 vCPUs (AMD EPYC), summing to 3.7 min."]}}